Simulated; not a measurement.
{"formula": "BaTe4O9", "space_group": "C2/c", "property": "point defect", "of": {"defect": "interstitial Ba"}, "method": {"name": "HSE06 supercell at one k-point, with the atoms held where r²SCAN left them after a search in PBEsol, and corrected for its size", "program": "VASP 6.6.1, with our DFT code for the band gap and the permittivities, and pydefect 0.10.1 for the correction"}, "notes": ["Charges from +2 to 0 were calculated, in a supercell of 112 atoms whose images lie 9.1 Å apart. There, at one mean-value k-point, away from Γ, VASP relaxed seven defect structures with PBEsol, and then, with r²SCAN, the best at each charge that the defect held. A relaxation stops, often at its first step in the second functional, once it is predicted to gain under 4 meV more in the first or 8 meV in the second, and that gain is counted. One that runs out of steps may have up to 50 meV left. The size correction (after Kumagai and Oba) uses a static permittivity of 10 to 32 by axis.", "Only its likeliest places were calculated, so a lower one may have been missed. Only the nearest neighbours are listed, so longer bonds may be left out.", "The remaining notes are on the crystal's structure and ground state.", "The gap in r²SCAN is typically 20 to 30% too narrow, by our tests."], "caution": "Some of these results are doubtful; see the notes after them.", "values": {"host_band_gap_eV": 4.3, "stable_charges": [2, 0], "further_charges_may_be_stable": true, "transition_levels": [{"charges": "+2/0", "above_valence_band_eV": 2.93, "below_conduction_band_eV": 1.37}]}, "structure": {"cell": {"a": 19.693, "b": 4.55, "c": 23.294, "beta": 113.13}, "sites": [["Ba", "8f", 0.2089, 0.2174, 0.1596], ["Te", "8f", 0.0398, 0.323, 0.6528], ["Te", "8f", 0.0831, 0.348, 0.5086], ["Te", "8f", 0.1129, 0.1727, 0.2813], ["Te", "8f", 0.197, 0.0159, 0.4498], ["O", "8f", 0.0064, 0.4975, 0.0566], ["O", "8f", 0.0602, 0.2833, 0.1822], ["O", "8f", 0.0906, 0.2145, 0.746], ["O", "8f", 0.1128, 0.2611, 0.4349], ["O", "8f", 0.1261, 0.2633, 0.6412], ["O", "8f", 0.1361, 0.311, 0.0321], ["O", "8f", 0.1672, 0.0651, 0.8607], ["O", "8f", 0.203, 0.2355, 0.2763], ["O", "8f", 0.2383, 0.1782, 0.551]], "relaxed_in": "r²SCAN", "starting_structure": "a measured one from the Crystallography Open Database"}, "ground_state": {"method": "r²SCAN", "program": "our DFT code", "energy_above_hull_meV_per_atom": 0, "magnetic_order": "none"}, "notes_on_the_results": {"notes": ["VASP then ran HSE06 on four of the defect's structures and on the perfect cell, with the atoms held. Those are the states that were stable in r²SCAN or might become so, and the hybrid hasn't tested any other charge. The valence-band top is the perfect cell's highest level, moved by r²SCAN's step from its k-point to the true top, and the gap of 4.3 eV is HSE06's by our DFT code. These values leave out spin–orbit coupling, which narrows the ground state's gap by 0.07 eV.", "As the Fermi level rises through the gap, the defect's charge goes from +2 to 0. (+2/0) lies 2.93 eV above the valence-band top and 1.37 eV below the conduction-band bottom. It takes more than one electron at once (negative U), and there the charge +1 lies 0.24 eV higher. No negative state was found to be stable in the gap.", "Counting from the valence-band top, the study from r²SCAN's energies, in the same gap, has (+2/+1) at 2.54 eV; (+1/0) unsettled at 3.27 eV. That study's energy at a charge of +1 isn't plain r²SCAN's, whose self-interaction tends to spread a carrier. The trapped electron's energy is taken from its orbital, as calculated in the same structure without that carrier.", "At a charge of +2, it has 6 O at 2.56 to 3.01 Å, and 2 Te atoms have moved 0.8 Å away from it. At a charge of 0, it has 7 O at 2.60 to 3.10 Å and 1 Te at 3.13 Å, and one Te atom has moved 1.2 Å away from it.", "With self-interaction taken out, the study in r²SCAN traps an electron 1.76 eV from the conduction-band bottom, at a charge of +1. Methods can differ by half an eV or more on such a carrier, even on one structure.", "No run was made at a negative charge, since the search stops where PBEsol shows no level of the defect's own for more electrons, so such a state isn't ruled out.", "HSE06 often makes so wide a gap too narrow, by a few tenths of an eV or, in the widest, by over 2 eV, so levels may lie further from one edge or both than is given, and one just inside the true gap may be missed."], "on_the_method": {"known_error": "This sort of defect wasn't checked systematically, but donors' levels deeper than 0.1 eV were 0.3 eV from measured ones on average, and anion vacancies' 0.5 eV."}}, "run_times": {"this_property": ["Our DFT code, HSE06 single point with band energies (56 atoms, 12 k-points, bands at 3 k-points): 13 min on 32 vCPUs (AMD EPYC).", "Our DFT code, r²SCAN single point with band energies (56 atoms, 40 k-points, bands at 4 k-points): 27 s on 16 vCPUs (AMD EPYC).", "Our DFT code, r²SCAN DFPT Γ-point phonons, permittivity and Born charges with their ground state (56 atoms, 12 k-points, further k-points of its own for the field's response): 5.2 min on 16 vCPUs (AMD EPYC).", "pydefect, finite-size charge corrections, 18 runs: 2 to 13 s each on 4 vCPUs, summing to 72 s.", "Its runs, timed or not, include those on the perfect crystal, and the semilocal search for the defect's structures."]}}